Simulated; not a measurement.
{"formula": "BaCu(PO4)Cl", "space_group": "P2_12_12_1", "property": "refractive index and optical absorption", "method": {"name": "r²SCAN by independent particles, moved to HSE06's gap, without excitons, local fields, phonons or spin–orbit coupling", "program": "dft", "known_error": "We have no test on magnets, and in our tests on 54 other crystals with direct gaps over 1.2 eV, it missed the refractive index measured below the gap by 3% on average."}, "notes": ["The onsets share the error of HSE06's gap. In our tests on nine magnetic oxides of copper, HSE06's gap was always wider than the measured one, by 1.4 eV on average.", "Coordinates of k are in the reciprocal axes of the conventional cell.", "The remaining notes are on the crystal's structure and ground state.", "r²SCAN can choose the wrong magnetic order, or give one to a crystal that really has none."], "caution": "Some of these results are doubtful; see the notes after them.", "structure": {"cell": {"a": 7.291, "b": 7.9, "c": 8.693}, "sites": [["Ba", "4a", 0.1265, 0.0169, 0.2039], ["Cu", "4a", 0.1354, 0.484, 0.6833], ["P", "4a", 0.1267, 0.6843, 0.9191], ["O", "4a", 0.0255, 0.0774, 0.6555], ["O", "4a", 0.0777, 0.8749, 0.914], ["O", "4a", 0.1632, 0.6399, 0.0884], ["O", "4a", 0.2062, 0.3509, 0.3131], ["Cl", "4a", 0.1723, 0.7358, 0.46]], "relaxed_in": "r²SCAN", "starting_structure": "a calculated one from the Materials Project"}, "values": {"refractive_index_at_long_wavelengths": 1.74, "electronic_permittivity": 3.04, "refractive_index_at_589_nm": 1.77, "refractive_index_at_589_nm_by_polarisation": {"along a": 1.74, "along b": 1.78, "along c": 1.79}, "birefringence_at_long_wavelengths": 0.044, "birefringence_at_589_nm": 0.051, "abbe_number": 34, "onset_of_direct_absorption_at_1_per_μm_eV": 3.53, "onset_above_band_gap_eV": 0.04, "onset_of_direct_absorption_at_10_per_μm_eV": 4.53, "direct_absorption_at_589_nm_per_μm": 0, "efficiency_of_an_ideal_solar_cell_0.5_μm_thick_by_direct_absorption_percent": 1.0}, "ground_state": {"method": "r²SCAN", "program": "dft", "energy_above_hull_meV_per_atom": 0, "magnetic_order": "antiferromagnetic"}, "notes_on_the_results": {"notes": ["Every transition is moved up by 1.99 eV, which makes the least direct gap 3.51 eV, as in HSE06. That is also its band gap, to within 0.02 eV.", "The transition across r²SCAN's least direct gap, at a point near k = (0, 0.17, 0.33), is forbidden or nearly so: its Kane energy 2|p|²/m is under 0.01 eV. No transition at that point up to 3.0 eV higher has a mean Kane energy of 1 eV.", "Some polarisation reaches 1 per μm at 3.51 eV, and at 3.67 eV all of them do, a spread of 0.16 eV. By axis, it is first reached at 3.51 eV along a, 3.62 eV along b and 3.67 eV along c.", "Up to 11 eV, the mean ε₂, smoothed by 0.1 eV, has peaks of 1.0 at 4.8 eV, 1.4 at 5.6 eV, 0.60 at 7.4 eV and 3.8 at 10.4 eV.", "The shift exceeds the gap that it corrects, so the strength of the absorption near the edge is uncertain. Where that absorption is strong, the index is uncertain too, even at long wavelengths. In a magnet one shift for all transitions is crude, and those within an ion's own shell, which colour many such crystals, are missing.", "The remaining notes are on the crystal's structure and ground state.", "Without a U, the gap in r²SCAN of a compound with moments on an open d shell can be several times too narrow."]}, "run_times": {"this_property": ["HSE06 single point with band energies (32 atoms, 3×3×3 k-mesh, bands at 8 k-points, spin-polarised): 3.0 min on 32 vCPUs (AMD EPYC).", "r²SCAN single point with independent-particle optics, 2 runs (32 atoms, 96 k-points, spin-polarised): 2.6 min (1 k-point for the optics, 67 empty bands) and 41 min (123 empty bands, k·p interpolation between the k-points) on 16 vCPUs (AMD EPYC).", "Together these used 13 vCPU-hours."]}}